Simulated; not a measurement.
{"subject": "A step of wet etching: the Si–O bond of SiF₃–OAs(OH)₂, attacked in water by HF₂⁻, with 3 further water molecules", "context": "The cluster is a free molecule that stands for one site of arsenic-doped oxide, with no lattice to hold it. The etchant is met in buffered and dilute HF. Clusters and etchants are crossed systematically, so this needn't be a workable etch, and one step's rate isn't a film's etch rate.", "cluster_smiles": "O[As](O)[O:2][Si:1](F)(F)F", "etchant_smiles": "[F-:3].F", "numbered_atoms": "1 is the centre, 2 leaves it, and 3 or an atom like it attacks. Protons on N, O, S and halogens are free to move, so the names are of the starting forms.", "total_charge": -1, "method": {"search": "A learned potential (OrbMol-v2), with a correction for the solvent that we fitted to DFT, searched at random for the complexes, intermediates and saddles, with protons passing directly or by way of the other molecules. It kept only paths on which the named etchant breaks the named bond, though a water may bind the centre too, and which leave the cluster's other bonds whole. So an attack by another of the molecules, on another bond or on a capping group may be faster. Most of that search ran on a quicker network that we taught to copy the potential, which then refined the lowest. All structures are closed shells, so no path by way of radicals, or of the solid's own electrons and holes, was searched.", "structures_and_vibrations": "B3LYP-D4 in PySCF, in a C-PCM continuum of water with SMD's radii (but at least 2 Å for metals), then converged the lowest candidates, followed each saddle downhill to both its ends by relaxations in short steps, and gave the vibrations, by differences of its forces. Its basis is def2-SVP on H to F, and def2-TZVP on heavier atoms without the main groups' f functions, with diffuse functions on N, chalcogens and halogens. Every structure, vibration and energy here is from DFT or beyond. ", "energies": "Final energies are single points by PySCF, in the def2-TZVPD basis with density fitting, in SMD's continuum of water at 25 °C, with SMD18's radii for Br and I and at least 2 Å for each metal. Elements past Kr have def2's scalar-relativistic core potentials, and there is no other relativity, no spin–orbit coupling and no counterpoise correction. The second continuum is C-PCM, with 1.2 times the van der Waals radii (1.32 Å for H, and at least 2.4 Å for metals) and no surface tensions. The values in a vacuum are on the same structures. There most ions with two or more negative charges don't bind their last electrons, which only the basis holds in. CCSD(T) is a composite estimate of its basis limit in a vacuum, with ωB97M-V's solvation energy added: Hartree–Fock in quadruple zeta, MP2's correlation extrapolated from triple and quadruple zeta (both by PySCF), and Psi4's DLPNO-CCSD(T) less its local MP2 in triple zeta, with its normal cut-offs, but for a tight one on pairs and looser ones on triples. The bases are jun-cc-pV(n+d)Z for H, B to F and Al to Cl, cc-pwCVnZ for the d block, and aug-cc-pwCVnZ less its highest diffuse shell for the heavier p block, with core potentials from Cu on. The d block's outer cores and the heavier p block's d shells are correlated, and other cores are frozen. On 14 small reactions of ours, the local approximation was 0.014 eV (0.6% of their mean size) from canonical CCSD(T) on average, and at most 0.04 eV (3%), and bound every complex a little too weakly.", "charges_and_bond_orders": "Charges, Wiberg's bond orders (both in intrinsic atomic orbitals) and frontier levels are ωB97M-V's in SMD. Atoms are numbered by their lines in that point's own structure, and angles are in degrees.", "free_energies": "A free energy adds to each method's energy the zero-point and thermal terms of a rigid rotor and harmonic oscillator, with Grimme's free-rotor entropy for soft modes, at 1 mol/L. Each state is the lowest arrangement that was found for it, with no symmetry number or entropy of conformers, so values are for one bond. Changes of conformer and of hydrogen bonds, the moves of protons away from an intermediate's centre or within the reactants' and products' complexes, and a metal's uptake of water are all taken to be fast.", "barriers_and_rates": "The barrier is the largest rise in free energy along the path, from the separate reactants, their complex, or any intermediate that is reached before that rise's top. B3LYP-D4, with estimated thermal terms, judges which minima off the path are so reached. But where such a minimum seemed deep enough to raise the barrier, and its way in lay within about 30 kJ/mol of that top, ωB97M-V at 25 °C settles it for all methods. Every method's barrier is along the path that is lowest by ωB97M-V, which needn't be its own lowest. Rates are Eyring's, with no tunnelling or recrossing. The continuum is that of pure water at 25 °C at every temperature, which is a rough stand-in for a hot or concentrated bath, and its own entropy is counted in the energy. Bringing molecules together costs a gas's entropy here, so a barrier from the separate reactants probably grows too fast with temperature, by roughly 15 kJ/mol in 100 K, and these rates give no reliable activation energy."}, "known_errors": "These calculations missed their check against measurements, in every method. On 31 measured rates of molecules in water, ωB97M-V's barriers are 13 kJ/mol (17%) off on average, which is over a hundredfold in rate. It orders 49 of 53 clearly different pairs of molecules' rates rightly, but its differences are about as far off as the measured ones are large. Against 19 etch rates of Si, Ge and their compounds, each taken as one site's barrier, it's 27 kJ/mol (30%) off, and orders only 16 of 21 clear pairs rightly, so it doesn't predict selectivities. Its 22 activation energies are 30 kJ/mol (51%) too low on average. No molecule tested an oxidation, fluoride's attack on Si, or any bond of Si or Ge but Si–O, and nothing tested HfO₂, ZrO₂, a low-k film or any III–V compound but AlN. For Si–O bonds, ωB97M-V's barriers are 13 kJ/mol (19%) too high on average for four methylsiloxanes with H₃O⁺ and OH⁻, but 30 (30%) too low against six etch rates of silica. In our own tests, three new searches in place of the one, with an earlier and less thorough way of following them up, moved 102 barriers by 4 kJ/mol (6%) on average, 13 of them by over 10, and by at most 26. Converging and vibrating the structures again in a triple-zeta basis on every atom moved 21 smaller cases' barriers by 1.2 kJ/mol (1.4%) on average, and by at most 4. The forces leave out the grid's response. Adding it, on a finer grid, moved 34 structures' free energies by 0.3 kJ/mol on average (0.4% of a typical barrier), and by at most 3.", "separate_reactants": {"about": "The zero of every level is the cluster alone at 1 mol/L, and the etchant together with its waters at 1 mol/L, each in the continuum. The etchant's waters are arranged as in a further search, for forms with fewer hydrogen bonds, whose softer vibrations lower the free energy. ", "cluster": {"centre": "Si5", "centre's_charge": 2.1, "centre's_neighbours": [{"atoms": "Si5–O4", "group": "O(As), which leaves", "length_ang": 1.585, "bond_order": 0.85, "charge": -0.98, "hydrogen_bonds_accepted": 0}, {"atoms": "Si5–F6", "group": "F", "length_ang": 1.59, "bond_order": 0.65, "charge": -0.57, "hydrogen_bonds_accepted": 0, "angle_from_the_leaving_atom": 114}, {"atoms": "Si5–F7", "group": "F", "length_ang": 1.59, "bond_order": 0.65, "charge": -0.57, "hydrogen_bonds_accepted": 0, "angle_from_the_leaving_atom": 110}, {"atoms": "Si5–F8", "group": "F", "length_ang": 1.59, "bond_order": 0.65, "charge": -0.57, "hydrogen_bonds_accepted": 0, "angle_from_the_leaving_atom": 114}], "highest_filled_eV": -10.45, "lowest_empty_eV": 0.777}, "etchant_with_its_waters": {"molecules": "HF₂⁻ + 3 H₂O", "highest_filled_eV": -11.33, "imaginary_modes_counted_as_real_per_cm": ["52i"]}}, "mechanism": "associative: the centre takes a new group, and the bond breaks afterwards", "lowest_path_found": [{"point": "the reactants' complex", "molecules": "AsSiH₂O₃F₃ + HF₂⁻ + 3 H₂O", "free_energy_at_25_C_kJ_per_mol": {"ωB97M-V": 27.2, "PBE0-D3(BJ)": 23.2, "r²SCAN-D4": 17.6, "LC-ωPBE-D3(BJ)": 30.7, "ωB97M-V in C-PCM": 20.2}, "energy_without_thermal_terms_by_ωB97M-V_kJ_per_mol": -48.1, "centre": "Si5", "centre's_charge": 2.09, "centre's_neighbours": [{"atoms": "Si5–O4", "group": "O(As), which leaves", "length_ang": 1.585, "bond_order": 0.85, "charge": -0.97, "hydrogen_bonds_accepted": 1}, {"atoms": "Si5–F6", "group": "F", "length_ang": 1.588, "bond_order": 0.65, "charge": -0.57, "hydrogen_bonds_accepted": 0, "angle_from_the_leaving_atom": 115}, {"atoms": "Si5–F7", "group": "F", "length_ang": 1.592, "bond_order": 0.65, "charge": -0.57, "hydrogen_bonds_accepted": 0, "angle_from_the_leaving_atom": 113}, {"atoms": "Si5–F8", "group": "F", "length_ang": 1.59, "bond_order": 0.65, "charge": -0.57, "hydrogen_bonds_accepted": 0, "angle_from_the_leaving_atom": 110}]}, {"point": "saddle 1", "what": "Between the two ends of its descents, Si5–O13 forms and H19 moves from F10 to F9.", "unstable_mode_per_cm": "45i", "that_mode_mostly_changes": ["Si5–O13"], "free_energy_at_25_C_kJ_per_mol": {"ωB97M-V": 28.5, "PBE0-D3(BJ)": 28.3, "r²SCAN-D4": 18.9, "LC-ωPBE-D3(BJ)": 35.3, "ωB97M-V in C-PCM": 20.2}, "energy_without_thermal_terms_by_ωB97M-V_kJ_per_mol": -51.0, "centre": "Si5", "centre's_charge": 2.08, "centre's_neighbours": [{"atoms": "Si5–O4", "group": "O(As), which leaves", "length_ang": 1.584, "bond_order": 0.84, "charge": -0.98, "hydrogen_bonds_accepted": 0}, {"atoms": "Si5–F6", "group": "F", "length_ang": 1.61, "bond_order": 0.62, "charge": -0.59, "hydrogen_bonds_accepted": 0, "angle_from_the_leaving_atom": 108}, {"atoms": "Si5–F7", "group": "F", "length_ang": 1.59, "bond_order": 0.65, "charge": -0.57, "hydrogen_bonds_accepted": 0, "angle_from_the_leaving_atom": 115}, {"atoms": "Si5–F8", "group": "F", "length_ang": 1.592, "bond_order": 0.64, "charge": -0.57, "hydrogen_bonds_accepted": 0, "angle_from_the_leaving_atom": 118}, {"atoms": "Si5–O13", "group": "OH₂", "length_ang": 2.699, "bond_order": 0.1, "charge": -0.81, "hydrogen_bonds_accepted": 0, "angle_from_the_leaving_atom": 79}], "other_changing_bonds": [{"atoms": "F9–H19", "length_ang": 1.151, "bond_order": 0.4}, {"atoms": "F10–H19", "length_ang": 1.134, "bond_order": 0.42}]}, {"point": "intermediate 1", "what": "an adduct", "molecules": "AsSiH₄O₄F₃ + HF₂⁻ + 2 H₂O", "free_energy_at_25_C_kJ_per_mol": {"ωB97M-V": 17.8, "PBE0-D3(BJ)": 12.7, "r²SCAN-D4": 4.3, "LC-ωPBE-D3(BJ)": 17.7, "ωB97M-V in C-PCM": 2.9}, "energy_without_thermal_terms_by_ωB97M-V_kJ_per_mol": -66.9, "centre": "Si5", "centre's_charge": 2.02, "centre's_neighbours": [{"atoms": "Si5–O4", "group": "O(As), which leaves", "length_ang": 1.634, "bond_order": 0.73, "charge": -0.98, "hydrogen_bonds_accepted": 0}, {"atoms": "Si5–F6", "group": "F", "length_ang": 1.673, "bond_order": 0.55, "charge": -0.63, "hydrogen_bonds_accepted": 0, "angle_from_the_leaving_atom": 97}, {"atoms": "Si5–F7", "group": "F", "length_ang": 1.626, "bond_order": 0.6, "charge": -0.6, "hydrogen_bonds_accepted": 0, "angle_from_the_leaving_atom": 118}, {"atoms": "Si5–F8", "group": "F", "length_ang": 1.629, "bond_order": 0.6, "charge": -0.6, "hydrogen_bonds_accepted": 0, "angle_from_the_leaving_atom": 121}, {"atoms": "Si5–O13", "group": "OH₂", "length_ang": 1.873, "bond_order": 0.42, "charge": -0.73, "hydrogen_bonds_accepted": 0, "angle_from_the_leaving_atom": 90}]}, {"point": "saddle 2", "what": "Between the two ends of its descents, Si5–F10 forms and H17 moves from F10 to O11.", "unstable_mode_per_cm": "87i", "that_mode_mostly_changes": ["Si5–F10"], "free_energy_at_25_C_kJ_per_mol": {"ωB97M-V": 39.7, "PBE0-D3(BJ)": 41.0, "r²SCAN-D4": 23.5, "LC-ωPBE-D3(BJ)": 41.4, "ωB97M-V in C-PCM": 29.3}, "energy_without_thermal_terms_by_ωB97M-V_kJ_per_mol": -46.5, "centre": "Si5", "centre's_charge": 1.98, "centre's_neighbours": [{"atoms": "Si5–O4", "group": "O(As), which leaves", "length_ang": 1.672, "bond_order": 0.67, "charge": -0.97, "hydrogen_bonds_accepted": 0}, {"atoms": "Si5–F6", "group": "F", "length_ang": 1.662, "bond_order": 0.56, "charge": -0.62, "hydrogen_bonds_accepted": 0, "angle_from_the_leaving_atom": 159}, {"atoms": "Si5–F7", "group": "F", "length_ang": 1.669, "bond_order": 0.55, "charge": -0.62, "hydrogen_bonds_accepted": 0, "angle_from_the_leaving_atom": 94}, {"atoms": "Si5–F8", "group": "F", "length_ang": 1.64, "bond_order": 0.57, "charge": -0.62, "hydrogen_bonds_accepted": 0, "angle_from_the_leaving_atom": 102}, {"atoms": "Si5–F10", "group": "FH", "length_ang": 2.429, "bond_order": 0.13, "charge": -0.56, "hydrogen_bonds_accepted": 0, "angle_from_the_leaving_atom": 82}, {"atoms": "Si5–O13", "group": "OH₂", "length_ang": 1.814, "bond_order": 0.47, "charge": -0.73, "hydrogen_bonds_accepted": 0, "angle_from_the_leaving_atom": 86}], "other_changing_bonds": [{"atoms": "F10–H17", "length_ang": 1.061, "bond_order": 0.49}, {"atoms": "O11–H17", "length_ang": 1.322, "bond_order": 0.33}]}, {"point": "intermediate 2", "what": "an adduct", "molecules": "AsSiH₄O₄F₄⁻ + HF + 2 H₂O", "free_energy_at_25_C_kJ_per_mol": {"ωB97M-V": -10.4, "PBE0-D3(BJ)": -3.3, "r²SCAN-D4": -19.2, "LC-ωPBE-D3(BJ)": -5.9, "ωB97M-V in C-PCM": -20.6}, "energy_without_thermal_terms_by_ωB97M-V_kJ_per_mol": -103.8, "centre": "Si5", "centre's_charge": 1.95, "centre's_neighbours": [{"atoms": "Si5–O4", "group": "O(As), which leaves", "length_ang": 1.801, "bond_order": 0.51, "charge": -0.88, "hydrogen_bonds_accepted": 1}, {"atoms": "Si5–F6", "group": "F", "length_ang": 1.679, "bond_order": 0.52, "charge": -0.64, "hydrogen_bonds_accepted": 0, "angle_from_the_leaving_atom": 89}, {"atoms": "Si5–F7", "group": "F", "length_ang": 1.685, "bond_order": 0.53, "charge": -0.64, "hydrogen_bonds_accepted": 0, "angle_from_the_leaving_atom": 177}, {"atoms": "Si5–F8", "group": "F", "length_ang": 1.704, "bond_order": 0.49, "charge": -0.62, "hydrogen_bonds_accepted": 1, "angle_from_the_leaving_atom": 91}, {"atoms": "Si5–F9", "group": "F", "length_ang": 1.702, "bond_order": 0.5, "charge": -0.61, "hydrogen_bonds_accepted": 1, "angle_from_the_leaving_atom": 91}, {"atoms": "Si5–O11", "group": "OH₂", "length_ang": 1.872, "bond_order": 0.42, "charge": -0.71, "hydrogen_bonds_accepted": 0, "angle_from_the_leaving_atom": 88}]}, {"point": "saddle 3", "what": "Between the two ends of its descents, Si5–O11 breaks.", "unstable_mode_per_cm": "91i", "that_mode_mostly_changes": ["Si5–O11"], "free_energy_at_25_C_kJ_per_mol": {"ωB97M-V": 10.2, "PBE0-D3(BJ)": 13.9, "r²SCAN-D4": 0.1, "LC-ωPBE-D3(BJ)": 16.3, "ωB97M-V in C-PCM": -0.6}, "energy_without_thermal_terms_by_ωB97M-V_kJ_per_mol": -74.7, "centre": "Si5", "centre's_charge": 2.01, "centre's_neighbours": [{"atoms": "Si5–O4", "group": "O(As), which leaves", "length_ang": 1.703, "bond_order": 0.64, "charge": -0.93, "hydrogen_bonds_accepted": 1}, {"atoms": "Si5–F6", "group": "F", "length_ang": 1.69, "bond_order": 0.52, "charge": -0.63, "hydrogen_bonds_accepted": 0, "angle_from_the_leaving_atom": 90}, {"atoms": "Si5–F7", "group": "F", "length_ang": 1.672, "bond_order": 0.54, "charge": -0.63, "hydrogen_bonds_accepted": 0, "angle_from_the_leaving_atom": 88}, {"atoms": "Si5–F8", "group": "F", "length_ang": 1.634, "bond_order": 0.58, "charge": -0.61, "hydrogen_bonds_accepted": 0, "angle_from_the_leaving_atom": 106}, {"atoms": "Si5–F9", "group": "F", "length_ang": 1.656, "bond_order": 0.57, "charge": -0.62, "hydrogen_bonds_accepted": 0, "angle_from_the_leaving_atom": 151}, {"atoms": "Si5–O11", "group": "OH₂", "length_ang": 2.876, "bond_order": 0.07, "charge": -0.82, "hydrogen_bonds_accepted": 0, "angle_from_the_leaving_atom": 76}], "other_changing_bonds": [{"atoms": "F10–H20", "length_ang": 1.05, "bond_order": 0.51}]}, {"point": "intermediate 3", "what": "an adduct", "molecules": "AsSiH₂O₃F₄⁻ + HF + 3 H₂O", "free_energy_at_25_C_kJ_per_mol": {"ωB97M-V": -12.6, "PBE0-D3(BJ)": -12.9, "r²SCAN-D4": -23.4, "LC-ωPBE-D3(BJ)": -8.4, "ωB97M-V in C-PCM": -23.0}, "energy_without_thermal_terms_by_ωB97M-V_kJ_per_mol": -97.9, "centre": "Si5", "centre's_charge": 2.02, "centre's_neighbours": [{"atoms": "Si5–O4", "group": "O(As), which leaves", "length_ang": 1.642, "bond_order": 0.74, "charge": -0.98, "hydrogen_bonds_accepted": 0}, {"atoms": "Si5–F6", "group": "F", "length_ang": 1.635, "bond_order": 0.6, "charge": -0.6, "hydrogen_bonds_accepted": 0, "angle_from_the_leaving_atom": 123}, {"atoms": "Si5–F7", "group": "F", "length_ang": 1.692, "bond_order": 0.52, "charge": -0.64, "hydrogen_bonds_accepted": 0, "angle_from_the_leaving_atom": 94}, {"atoms": "Si5–F8", "group": "F", "length_ang": 1.648, "bond_order": 0.57, "charge": -0.59, "hydrogen_bonds_accepted": 1, "angle_from_the_leaving_atom": 120}, {"atoms": "Si5–F9", "group": "F", "length_ang": 1.719, "bond_order": 0.48, "charge": -0.61, "hydrogen_bonds_accepted": 1, "angle_from_the_leaving_atom": 90}]}, {"point": "saddle 4", "what": "Between the two ends of its descents, Si5–F9 forms and H16 moves from F9 to O13.", "unstable_mode_per_cm": "66i", "that_mode_mostly_changes": ["Si5–F9"], "free_energy_at_25_C_kJ_per_mol": {"ωB97M-V": 10.1, "PBE0-D3(BJ)": 14.4, "r²SCAN-D4": -0.1, "LC-ωPBE-D3(BJ)": 17.0, "ωB97M-V in C-PCM": -4.6}, "energy_without_thermal_terms_by_ωB97M-V_kJ_per_mol": -75.6, "centre": "Si5", "centre's_charge": 2.0, "centre's_neighbours": [{"atoms": "Si5–O4", "group": "O(As), which leaves", "length_ang": 1.687, "bond_order": 0.66, "charge": -0.97, "hydrogen_bonds_accepted": 0}, {"atoms": "Si5–F6", "group": "F", "length_ang": 1.66, "bond_order": 0.57, "charge": -0.62, "hydrogen_bonds_accepted": 0, "angle_from_the_leaving_atom": 156}, {"atoms": "Si5–F7", "group": "F", "length_ang": 1.696, "bond_order": 0.51, "charge": -0.61, "hydrogen_bonds_accepted": 1, "angle_from_the_leaving_atom": 88}, {"atoms": "Si5–F8", "group": "F", "length_ang": 1.641, "bond_order": 0.57, "charge": -0.62, "hydrogen_bonds_accepted": 0, "angle_from_the_leaving_atom": 104}, {"atoms": "Si5–F9", "group": "FH", "length_ang": 2.561, "bond_order": 0.1, "charge": -0.56, "hydrogen_bonds_accepted": 0, "angle_from_the_leaving_atom": 81}, {"atoms": "Si5–F10", "group": "F", "length_ang": 1.687, "bond_order": 0.53, "charge": -0.63, "hydrogen_bonds_accepted": 0, "angle_from_the_leaving_atom": 91}], "other_changing_bonds": [{"atoms": "F9–H16", "length_ang": 1.037, "bond_order": 0.52}, {"atoms": "O13–H16", "length_ang": 1.361, "bond_order": 0.3}]}, {"point": "intermediate 4", "what": "an adduct", "molecules": "AsSiH₂O₃F₅²⁻ + H₃O⁺ + 2 H₂O", "free_energy_at_25_C_kJ_per_mol": {"ωB97M-V": -14.6, "PBE0-D3(BJ)": -9.7, "r²SCAN-D4": -26.3, "LC-ωPBE-D3(BJ)": -10.7, "ωB97M-V in C-PCM": -23.3}, "energy_without_thermal_terms_by_ωB97M-V_kJ_per_mol": -107.9, "centre": "Si5", "centre's_charge": 1.97, "centre's_neighbours": [{"atoms": "Si5–O4", "group": "O(As), which leaves", "length_ang": 1.779, "bond_order": 0.52, "charge": -0.93, "hydrogen_bonds_accepted": 1}, {"atoms": "Si5–F6", "group": "F", "length_ang": 1.7, "bond_order": 0.52, "charge": -0.65, "hydrogen_bonds_accepted": 0, "angle_from_the_leaving_atom": 177}, {"atoms": "Si5–F7", "group": "F", "length_ang": 1.696, "bond_order": 0.51, "charge": -0.66, "hydrogen_bonds_accepted": 0, "angle_from_the_leaving_atom": 89}, {"atoms": "Si5–F8", "group": "F", "length_ang": 1.702, "bond_order": 0.5, "charge": -0.66, "hydrogen_bonds_accepted": 0, "angle_from_the_leaving_atom": 92}, {"atoms": "Si5–F9", "group": "F", "length_ang": 1.764, "bond_order": 0.44, "charge": -0.6, "hydrogen_bonds_accepted": 1, "angle_from_the_leaving_atom": 89}, {"atoms": "Si5–F10", "group": "F", "length_ang": 1.714, "bond_order": 0.49, "charge": -0.65, "hydrogen_bonds_accepted": 0, "angle_from_the_leaving_atom": 90}]}, {"point": "saddle 5", "what": "Between the two ends of its descents, H17 moves from O13 to O11, H19 moves from O11 to O12 and H20 moves from O12 to O4.", "unstable_mode_per_cm": "503i", "that_mode_mostly_changes": ["O12–H19", "O11–H19"], "free_energy_at_25_C_kJ_per_mol": {"ωB97M-V": -15.0, "PBE0-D3(BJ)": -12.6, "r²SCAN-D4": -32.6, "LC-ωPBE-D3(BJ)": -13.6, "ωB97M-V in C-PCM": -18.2}, "energy_without_thermal_terms_by_ωB97M-V_kJ_per_mol": -106.5, "note": "By ωB97M-V, with the thermal terms, it lies under a neighbouring minimum, and so is no barrier from that side.", "centre": "Si5", "centre's_charge": 1.96, "centre's_neighbours": [{"atoms": "Si5–O4", "group": "O(As), which leaves", "length_ang": 1.789, "bond_order": 0.53, "charge": -0.91, "hydrogen_bonds_accepted": 1}, {"atoms": "Si5–F6", "group": "F", "length_ang": 1.697, "bond_order": 0.52, "charge": -0.65, "hydrogen_bonds_accepted": 0, "angle_from_the_leaving_atom": 179}, {"atoms": "Si5–F7", "group": "F", "length_ang": 1.726, "bond_order": 0.47, "charge": -0.63, "hydrogen_bonds_accepted": 1, "angle_from_the_leaving_atom": 92}, {"atoms": "Si5–F8", "group": "F", "length_ang": 1.725, "bond_order": 0.48, "charge": -0.63, "hydrogen_bonds_accepted": 1, "angle_from_the_leaving_atom": 90}, {"atoms": "Si5–F9", "group": "F", "length_ang": 1.726, "bond_order": 0.47, "charge": -0.62, "hydrogen_bonds_accepted": 1, "angle_from_the_leaving_atom": 89}, {"atoms": "Si5–F10", "group": "F", "length_ang": 1.694, "bond_order": 0.51, "charge": -0.65, "hydrogen_bonds_accepted": 0, "angle_from_the_leaving_atom": 89}], "other_changing_bonds": [{"atoms": "O4–H20", "length_ang": 1.55, "bond_order": 0.17}, {"atoms": "O11–H17", "length_ang": 1.031, "bond_order": 0.65}, {"atoms": "O11–H19", "length_ang": 1.174, "bond_order": 0.45}, {"atoms": "O12–H19", "length_ang": 1.248, "bond_order": 0.38}, {"atoms": "O12–H20", "length_ang": 1.025, "bond_order": 0.66}, {"atoms": "O13–H17", "length_ang": 1.536, "bond_order": 0.19}]}, {"point": "intermediate 5", "what": "an adduct", "molecules": "AsSiH₃O₃F₅⁻ + 3 H₂O", "free_energy_at_25_C_kJ_per_mol": {"ωB97M-V": -37.6, "PBE0-D3(BJ)": -27.7, "r²SCAN-D4": -42.4, "LC-ωPBE-D3(BJ)": -29.9, "ωB97M-V in C-PCM": -41.7}, "energy_without_thermal_terms_by_ωB97M-V_kJ_per_mol": -131.8, "centre": "Si5", "centre's_charge": 1.99, "centre's_neighbours": [{"atoms": "Si5–O4", "group": "OH(As), which leaves", "length_ang": 1.891, "bond_order": 0.41, "charge": -0.77, "hydrogen_bonds_accepted": 0}, {"atoms": "Si5–F6", "group": "F", "length_ang": 1.673, "bond_order": 0.54, "charge": -0.64, "hydrogen_bonds_accepted": 0, "angle_from_the_leaving_atom": 180}, {"atoms": "Si5–F7", "group": "F", "length_ang": 1.707, "bond_order": 0.49, "charge": -0.62, "hydrogen_bonds_accepted": 1, "angle_from_the_leaving_atom": 89}, {"atoms": "Si5–F8", "group": "F", "length_ang": 1.708, "bond_order": 0.49, "charge": -0.62, "hydrogen_bonds_accepted": 1, "angle_from_the_leaving_atom": 88}, {"atoms": "Si5–F9", "group": "F", "length_ang": 1.704, "bond_order": 0.5, "charge": -0.62, "hydrogen_bonds_accepted": 1, "angle_from_the_leaving_atom": 87}, {"atoms": "Si5–F10", "group": "F", "length_ang": 1.68, "bond_order": 0.52, "charge": -0.64, "hydrogen_bonds_accepted": 0, "angle_from_the_leaving_atom": 87}]}, {"point": "saddle 6", "what": "Between the two ends of its descents, Si5–O4 breaks.", "unstable_mode_per_cm": "57i", "that_mode_mostly_changes": ["O4–Si5"], "free_energy_at_25_C_kJ_per_mol": {"ωB97M-V": -16.0, "PBE0-D3(BJ)": -8.7, "r²SCAN-D4": -21.6, "LC-ωPBE-D3(BJ)": -5.7, "ωB97M-V in C-PCM": -19.0}, "energy_without_thermal_terms_by_ωB97M-V_kJ_per_mol": -101.4, "centre": "Si5", "centre's_charge": 2.08, "centre's_neighbours": [{"atoms": "Si5–O4", "group": "OH(As), which leaves", "length_ang": 3.133, "bond_order": 0.04, "charge": -0.82, "hydrogen_bonds_accepted": 1}, {"atoms": "Si5–F6", "group": "F", "length_ang": 1.618, "bond_order": 0.61, "charge": -0.6, "hydrogen_bonds_accepted": 0, "angle_from_the_leaving_atom": 179}, {"atoms": "Si5–F7", "group": "F", "length_ang": 1.684, "bond_order": 0.53, "charge": -0.61, "hydrogen_bonds_accepted": 1, "angle_from_the_leaving_atom": 84}, {"atoms": "Si5–F8", "group": "F", "length_ang": 1.65, "bond_order": 0.57, "charge": -0.59, "hydrogen_bonds_accepted": 1, "angle_from_the_leaving_atom": 70}, {"atoms": "Si5–F9", "group": "F", "length_ang": 1.644, "bond_order": 0.58, "charge": -0.59, "hydrogen_bonds_accepted": 1, "angle_from_the_leaving_atom": 72}, {"atoms": "Si5–F10", "group": "F", "length_ang": 1.671, "bond_order": 0.55, "charge": -0.61, "hydrogen_bonds_accepted": 1, "angle_from_the_leaving_atom": 85}]}, {"point": "the products' complex", "molecules": "SiH₂OF₅⁻ + AsH₃O₃ + 2 H₂O", "free_energy_at_25_C_kJ_per_mol": {"ωB97M-V": -43.3, "PBE0-D3(BJ)": -36.3, "r²SCAN-D4": -51.6, "LC-ωPBE-D3(BJ)": -35.6, "ωB97M-V in C-PCM": -46.3}, "energy_without_thermal_terms_by_ωB97M-V_kJ_per_mol": -138.4, "centre": "Si5", "centre's_charge": 2.01, "centre's_neighbours": [{"atoms": "Si5–O4", "group": "OH(As), which leaves", "length_ang": 5.103, "bond_order": 0, "charge": -0.82, "hydrogen_bonds_accepted": 1}, {"atoms": "Si5–F6", "group": "F", "length_ang": 1.686, "bond_order": 0.52, "charge": -0.65, "hydrogen_bonds_accepted": 0}, {"atoms": "Si5–F7", "group": "F", "length_ang": 1.709, "bond_order": 0.49, "charge": -0.62, "hydrogen_bonds_accepted": 1}, {"atoms": "Si5–F8", "group": "F", "length_ang": 1.686, "bond_order": 0.52, "charge": -0.65, "hydrogen_bonds_accepted": 0}, {"atoms": "Si5–F9", "group": "F", "length_ang": 1.717, "bond_order": 0.48, "charge": -0.62, "hydrogen_bonds_accepted": 1}, {"atoms": "Si5–F10", "group": "F", "length_ang": 1.679, "bond_order": 0.53, "charge": -0.64, "hydrogen_bonds_accepted": 0}, {"atoms": "Si5–O11", "group": "OH₂", "length_ang": 1.873, "bond_order": 0.41, "charge": -0.71, "hydrogen_bonds_accepted": 0}]}], "barrier": {"at_25_C_kJ_per_mol": {"ωB97M-V": 39.7, "PBE0-D3(BJ)": 41.0, "r²SCAN-D4": 23.5, "LC-ωPBE-D3(BJ)": 41.4, "ωB97M-V in C-PCM": 29.3}, "range_over_the_methods_kJ_per_mol": 17.9, "that_range_as_percent_of_ωB97M-V's_barrier": 45, "by_ωB97M-V_it_runs": "from the separate reactants to saddle 2", "its_parts_by_ωB97M-V_kJ_per_mol": {"energy_in_a_vacuum": -112.7, "the_continuum": 66.2, "zero_point_energy": 13.3, "thermal_enthalpy": -12.0, "minus_T_times_entropy": 84.8}, "the_same_rise_by_the_structures'_B3LYP-D4_kJ_per_mol": 43.3}, "rates": [{"celsius": 25, "barrier_by_ωB97M-V_kJ_per_mol": 39.7, "log10_of_the_rate_per_second_with_1_mol_per_L_of_etchant": {"ωB97M-V": 5.8, "PBE0-D3(BJ)": 5.6, "r²SCAN-D4": 8.7, "LC-ωPBE-D3(BJ)": 5.5, "ωB97M-V in C-PCM": 7.7}, "log10_of_the_dilute_rate_constant_from_the_separate_reactants_by_ωB97M-V_L_per_mol_s": 5.8}, {"celsius": 80, "barrier_by_ωB97M-V_kJ_per_mol": 54.0, "log10_of_the_rate_per_second_with_1_mol_per_L_of_etchant": {"ωB97M-V": 4.9, "PBE0-D3(BJ)": 4.7, "r²SCAN-D4": 7.3, "LC-ωPBE-D3(BJ)": 4.6, "ωB97M-V in C-PCM": 6.4}}], "another_path": {"mechanism": "associative: the centre takes a new group, and the bond breaks afterwards", "points": ["the reactants' complex", {"point": "saddle 7", "what": "Between the two ends of its descents, Si5–F9 forms and H21 moves from F9 to O13.", "unstable_mode_per_cm": "90i", "that_mode_mostly_changes": ["Si5–F9", "F9–H21"], "free_energy_at_25_C_kJ_per_mol": {"ωB97M-V": 43.9, "PBE0-D3(BJ)": 38.4, "r²SCAN-D4": 23.9, "LC-ωPBE-D3(BJ)": 46.9, "ωB97M-V in C-PCM": 35.4}, "energy_without_thermal_terms_by_ωB97M-V_kJ_per_mol": -42.2, "centre": "Si5", "centre's_charge": 2.07, "centre's_neighbours": [{"atoms": "Si5–O4", "group": "O(As), which leaves", "length_ang": 1.582, "bond_order": 0.84, "charge": -0.98, "hydrogen_bonds_accepted": 0}, {"atoms": "Si5–F6", "group": "F", "length_ang": 1.591, "bond_order": 0.65, "charge": -0.57, "hydrogen_bonds_accepted": 0, "angle_from_the_leaving_atom": 115}, {"atoms": "Si5–F7", "group": "F", "length_ang": 1.614, "bond_order": 0.61, "charge": -0.59, "hydrogen_bonds_accepted": 0, "angle_from_the_leaving_atom": 108}, {"atoms": "Si5–F8", "group": "F", "length_ang": 1.593, "bond_order": 0.64, "charge": -0.57, "hydrogen_bonds_accepted": 0, "angle_from_the_leaving_atom": 118}, {"atoms": "Si5–F9", "group": "F", "length_ang": 2.563, "bond_order": 0.11, "charge": -0.64, "hydrogen_bonds_accepted": 2, "angle_from_the_leaving_atom": 80}], "other_changing_bonds": [{"atoms": "F9–H21", "length_ang": 1.26, "bond_order": 0.31}, {"atoms": "O13–H21", "length_ang": 1.114, "bond_order": 0.52}]}, "intermediate 3", "saddle 4", "intermediate 4", "saddle 5", "intermediate 5", "saddle 6", "the products' complex"], "barrier_at_25_C_kJ_per_mol": {"ωB97M-V": 43.9, "PBE0-D3(BJ)": 38.4, "r²SCAN-D4": 23.9, "LC-ωPBE-D3(BJ)": 46.9, "ωB97M-V in C-PCM": 35.4}}, "other_minima": [{"point": "intermediate 6", "what": "an adduct", "molecules": "AsSiH₃O₄F₃⁻ + 2 HF + 2 H₂O", "free_energy_at_25_C_kJ_per_mol": {"ωB97M-V": 14.7, "PBE0-D3(BJ)": 9.2, "r²SCAN-D4": 3.1, "LC-ωPBE-D3(BJ)": 11.8, "ωB97M-V in C-PCM": 2.4}, "energy_without_thermal_terms_by_ωB97M-V_kJ_per_mol": -63.3, "centre": "Si5", "centre's_charge": 1.98, "centre's_neighbours": [{"atoms": "Si5–O4", "group": "O(As), which leaves", "length_ang": 1.667, "bond_order": 0.69, "charge": -0.96, "hydrogen_bonds_accepted": 0}, {"atoms": "Si5–F6", "group": "F", "length_ang": 1.724, "bond_order": 0.48, "charge": -0.65, "hydrogen_bonds_accepted": 0, "angle_from_the_leaving_atom": 92}, {"atoms": "Si5–F7", "group": "F", "length_ang": 1.691, "bond_order": 0.51, "charge": -0.65, "hydrogen_bonds_accepted": 0, "angle_from_the_leaving_atom": 91}, {"atoms": "Si5–F8", "group": "F", "length_ang": 1.642, "bond_order": 0.59, "charge": -0.61, "hydrogen_bonds_accepted": 0, "angle_from_the_leaving_atom": 118}, {"atoms": "Si5–O12", "group": "OH", "length_ang": 1.681, "bond_order": 0.67, "charge": -0.88, "hydrogen_bonds_accepted": 1, "angle_from_the_leaving_atom": 122}]}, {"point": "intermediate 7", "what": "an adduct", "molecules": "AsSiH₄O₄F₄⁻ + HF + 2 H₂O", "free_energy_at_25_C_kJ_per_mol": {"ωB97M-V": -6.8, "PBE0-D3(BJ)": -1.5, "r²SCAN-D4": -15.0, "LC-ωPBE-D3(BJ)": -4.7, "ωB97M-V in C-PCM": -12.0}, "energy_without_thermal_terms_by_ωB97M-V_kJ_per_mol": -90.6, "centre": "Si5", "centre's_charge": 1.97, "centre's_neighbours": [{"atoms": "Si5–O4", "group": "OH(As), which leaves", "length_ang": 1.909, "bond_order": 0.4, "charge": -0.77, "hydrogen_bonds_accepted": 0}, {"atoms": "Si5–F6", "group": "F", "length_ang": 1.677, "bond_order": 0.54, "charge": -0.64, "hydrogen_bonds_accepted": 0, "angle_from_the_leaving_atom": 178}, {"atoms": "Si5–F7", "group": "F", "length_ang": 1.708, "bond_order": 0.5, "charge": -0.61, "hydrogen_bonds_accepted": 1, "angle_from_the_leaving_atom": 86}, {"atoms": "Si5–F8", "group": "F", "length_ang": 1.7, "bond_order": 0.49, "charge": -0.62, "hydrogen_bonds_accepted": 1, "angle_from_the_leaving_atom": 88}, {"atoms": "Si5–F9", "group": "F", "length_ang": 1.682, "bond_order": 0.52, "charge": -0.64, "hydrogen_bonds_accepted": 0, "angle_from_the_leaving_atom": 87}, {"atoms": "Si5–O11", "group": "OH", "length_ang": 1.769, "bond_order": 0.52, "charge": -0.81, "hydrogen_bonds_accepted": 1, "angle_from_the_leaving_atom": 89}], "imaginary_modes_counted_as_real_per_cm": ["8i"]}, {"point": "intermediate 8", "what": "an adduct", "molecules": "AsSiH₅O₄F₄ + F⁻ + 2 H₂O", "free_energy_at_25_C_kJ_per_mol": {"ωB97M-V": -8.2, "PBE0-D3(BJ)": -1.5, "r²SCAN-D4": -17.6, "LC-ωPBE-D3(BJ)": -4.7, "ωB97M-V in C-PCM": -16.5}, "energy_without_thermal_terms_by_ωB97M-V_kJ_per_mol": -102.0, "centre": "Si5", "centre's_charge": 1.99, "centre's_neighbours": [{"atoms": "Si5–O4", "group": "OH(As), which leaves", "length_ang": 1.82, "bond_order": 0.45, "charge": -0.78, "hydrogen_bonds_accepted": 0}, {"atoms": "Si5–F6", "group": "F", "length_ang": 1.678, "bond_order": 0.54, "charge": -0.64, "hydrogen_bonds_accepted": 0, "angle_from_the_leaving_atom": 93}, {"atoms": "Si5–F7", "group": "F", "length_ang": 1.678, "bond_order": 0.52, "charge": -0.64, "hydrogen_bonds_accepted": 0, "angle_from_the_leaving_atom": 88}, {"atoms": "Si5–F8", "group": "F", "length_ang": 1.687, "bond_order": 0.51, "charge": -0.64, "hydrogen_bonds_accepted": 0, "angle_from_the_leaving_atom": 87}, {"atoms": "Si5–F9", "group": "F", "length_ang": 1.676, "bond_order": 0.54, "charge": -0.64, "hydrogen_bonds_accepted": 0, "angle_from_the_leaving_atom": 174}, {"atoms": "Si5–O12", "group": "OH₂", "length_ang": 1.892, "bond_order": 0.4, "charge": -0.72, "hydrogen_bonds_accepted": 0, "angle_from_the_leaving_atom": 87}]}], "ways_into_side_wells": [{"from": "intermediate 2", "to": "intermediate 6", "point": "saddle 8", "what": "Between the two ends of its descents, Si5–F10 breaks, H16 moves from O12 to O11, H17 moves from O11 to F10 and H22 moves from O13 to F9.", "unstable_mode_per_cm": "118i", "that_mode_mostly_changes": ["Si5–F10", "O11–H17"], "free_energy_at_25_C_kJ_per_mol": {"ωB97M-V": 41.8, "PBE0-D3(BJ)": 44.1, "r²SCAN-D4": 28.8, "LC-ωPBE-D3(BJ)": 43.7, "ωB97M-V in C-PCM": 30.6}, "energy_without_thermal_terms_by_ωB97M-V_kJ_per_mol": -38.5, "centre": "Si5", "centre's_charge": 1.96, "centre's_neighbours": [{"atoms": "Si5–O4", "group": "O(As), which leaves", "length_ang": 1.701, "bond_order": 0.63, "charge": -0.97, "hydrogen_bonds_accepted": 0}, {"atoms": "Si5–F6", "group": "F", "length_ang": 1.679, "bond_order": 0.54, "charge": -0.63, "hydrogen_bonds_accepted": 0, "angle_from_the_leaving_atom": 165}, {"atoms": "Si5–F7", "group": "F", "length_ang": 1.686, "bond_order": 0.53, "charge": -0.62, "hydrogen_bonds_accepted": 0, "angle_from_the_leaving_atom": 92}, {"atoms": "Si5–F8", "group": "F", "length_ang": 1.656, "bond_order": 0.55, "charge": -0.63, "hydrogen_bonds_accepted": 0, "angle_from_the_leaving_atom": 99}, {"atoms": "Si5–F10", "group": "FH", "length_ang": 2.279, "bond_order": 0.17, "charge": -0.55, "hydrogen_bonds_accepted": 0, "angle_from_the_leaving_atom": 86}, {"atoms": "Si5–O13", "group": "OH", "length_ang": 1.749, "bond_order": 0.55, "charge": -0.81, "hydrogen_bonds_accepted": 1, "angle_from_the_leaving_atom": 88}], "other_changing_bonds": [{"atoms": "F9–H22", "length_ang": 1.055, "bond_order": 0.5}, {"atoms": "F10–H17", "length_ang": 1.073, "bond_order": 0.47}, {"atoms": "O11–H17", "length_ang": 1.295, "bond_order": 0.34}, {"atoms": "O13–H22", "length_ang": 1.319, "bond_order": 0.32}]}, {"from": "intermediate 2", "to": "intermediate 7", "point": "saddle 9", "what": "Between the two ends of its descents, H16 moves from O11 to F10 and H19 moves from O12 to O4.", "unstable_mode_per_cm": "657i", "that_mode_mostly_changes": ["O12–H19", "O4–H19"], "free_energy_at_25_C_kJ_per_mol": {"ωB97M-V": 5.1, "PBE0-D3(BJ)": 5.2, "r²SCAN-D4": -12.1, "LC-ωPBE-D3(BJ)": 3.1, "ωB97M-V in C-PCM": -4.1}, "energy_without_thermal_terms_by_ωB97M-V_kJ_per_mol": -74.6, "centre": "Si5", "centre's_charge": 1.97, "centre's_neighbours": [{"atoms": "Si5–O4", "group": "OH(As), which leaves", "length_ang": 1.824, "bond_order": 0.47, "charge": -0.83, "hydrogen_bonds_accepted": 0}, {"atoms": "Si5–F6", "group": "F", "length_ang": 1.685, "bond_order": 0.52, "charge": -0.64, "hydrogen_bonds_accepted": 0, "angle_from_the_leaving_atom": 90}, {"atoms": "Si5–F7", "group": "F", "length_ang": 1.68, "bond_order": 0.52, "charge": -0.65, "hydrogen_bonds_accepted": 0, "angle_from_the_leaving_atom": 89}, {"atoms": "Si5–F8", "group": "F", "length_ang": 1.687, "bond_order": 0.53, "charge": -0.65, "hydrogen_bonds_accepted": 0, "angle_from_the_leaving_atom": 178}, {"atoms": "Si5–F9", "group": "F", "length_ang": 1.697, "bond_order": 0.5, "charge": -0.64, "hydrogen_bonds_accepted": 0, "angle_from_the_leaving_atom": 89}, {"atoms": "Si5–O11", "group": "OH₂", "length_ang": 1.861, "bond_order": 0.43, "charge": -0.73, "hydrogen_bonds_accepted": 0, "angle_from_the_leaving_atom": 89}], "other_changing_bonds": [{"atoms": "O4–H19", "length_ang": 1.193, "bond_order": 0.44}, {"atoms": "F10–H16", "length_ang": 1.311, "bond_order": 0.27}, {"atoms": "O11–H16", "length_ang": 1.082, "bond_order": 0.56}, {"atoms": "O12–H19", "length_ang": 1.23, "bond_order": 0.4}]}, {"from": "intermediate 2", "to": "intermediate 8", "point": "saddle 10", "what": "Between the two ends of its descents, H17 moves from O12 to O4 and H19 moves from F10 to O12.", "unstable_mode_per_cm": "692i", "that_mode_mostly_changes": ["O4–H17", "O12–H17"], "free_energy_at_25_C_kJ_per_mol": {"ωB97M-V": 4.7, "PBE0-D3(BJ)": 5.4, "r²SCAN-D4": -12.9, "LC-ωPBE-D3(BJ)": 3.2, "ωB97M-V in C-PCM": -2.8}, "energy_without_thermal_terms_by_ωB97M-V_kJ_per_mol": -83.4, "centre": "Si5", "centre's_charge": 1.96, "centre's_neighbours": [{"atoms": "Si5–O4", "group": "O(As), which leaves", "length_ang": 1.832, "bond_order": 0.48, "charge": -0.85, "hydrogen_bonds_accepted": 1}, {"atoms": "Si5–F6", "group": "F", "length_ang": 1.681, "bond_order": 0.53, "charge": -0.64, "hydrogen_bonds_accepted": 0, "angle_from_the_leaving_atom": 178}, {"atoms": "Si5–F7", "group": "F", "length_ang": 1.703, "bond_order": 0.5, "charge": -0.61, "hydrogen_bonds_accepted": 1, "angle_from_the_leaving_atom": 90}, {"atoms": "Si5–F8", "group": "F", "length_ang": 1.676, "bond_order": 0.52, "charge": -0.64, "hydrogen_bonds_accepted": 0, "angle_from_the_leaving_atom": 88}, {"atoms": "Si5–F9", "group": "F", "length_ang": 1.701, "bond_order": 0.49, "charge": -0.62, "hydrogen_bonds_accepted": 1, "angle_from_the_leaving_atom": 90}, {"atoms": "Si5–O11", "group": "OH₂", "length_ang": 1.849, "bond_order": 0.44, "charge": -0.73, "hydrogen_bonds_accepted": 0, "angle_from_the_leaving_atom": 88}], "other_changing_bonds": [{"atoms": "O4–H17", "length_ang": 1.229, "bond_order": 0.4}, {"atoms": "F10–H19", "length_ang": 1.395, "bond_order": 0.22}, {"atoms": "O12–H17", "length_ang": 1.192, "bond_order": 0.44}, {"atoms": "O12–H19", "length_ang": 1.049, "bond_order": 0.61}]}], "net_reaction": {"about": "That bond's reaction with the neutral reagent, between separate molecules in the continuum with no explicit water, each at 1 mol/L but for water, which is pure. Against eight measured equilibria, ωB97M-V's net reactions are 28 kJ/mol (109%) too favourable for the four in which HF replaces a borate's OH, and 6 (47%) off on average for the rest. Against the NBS tables (Wagman et al., J. Phys. Chem. Ref. Data 11, Suppl. 2, 1982), ωB97M-V in SMD hydrates a lone HF 14 kJ/mol (43%) too weakly, and a water 4 kJ/mol (16%) too strongly, which by itself makes the side with HF too high.", "smiles": "F + O[As](O)O[Si](F)(F)F >> F[Si](F)(F)F + O[As](O)O", "free_energy_at_25_C_kJ_per_mol": {"ωB97M-V": -14.2, "PBE0-D3(BJ)": -15.7, "r²SCAN-D4": -21.1, "LC-ωPBE-D3(BJ)": -12.7, "CCSD(T)": -18.5, "ωB97M-V in C-PCM": -14.4}, "energy_without_thermal_terms_by_ωB97M-V_kJ_per_mol": -2.0}, "other_saddles_or_held_points": {"about": "These are the structures' own B3LYP-D4 energies, with no thermal terms, above the reactants' complex. None is on the paths above.", "list": [{"between": ["the products' complex", "intermediate 7"], "is_a_saddle": true, "energy_kJ_per_mol": -15.6, "changing_bonds_ang": ["O–Si 2.71"]}, {"between": ["the products' complex", "intermediate 8"], "is_a_saddle": true, "energy_kJ_per_mol": -11.8, "changing_bonds_ang": ["O–Si 2.87", "F–H 1.19", "O–H 1.17"]}]}, "starts_in_the_search": 9572, "series": ["SiF₃ bound to a glass's dopant through O, in which what changes is the group that leaves", "SiF₃–OAs(OH)₂ with each etchant"], "structures_ang": {"the separate cluster": ["O -0.667 -0.196 -1.754", "As 0.953 0.480 -1.353", "O 1.578 -1.188 -1.124", "O 0.561 0.790 0.455", "Si -0.602 0.320 1.424", "F -2.008 0.992 1.106", "F -0.264 0.712 2.927", "F -0.859 -1.249 1.426", "H -1.231 0.500 -2.134", "H 2.539 -1.161 -0.973"], "the reactants' complex": ["O 1.463 0.677 2.213", "As 0.211 1.654 1.402", "O 0.814 1.703 -0.275", "O -0.992 0.201 1.129", "Si -1.087 -1.261 1.733", "F 0.094 -2.239 1.319", "F -1.122 -1.287 3.324", "F -2.428 -1.971 1.258", "F 1.323 -0.581 -1.417", "F -0.689 -1.640 -1.865", "O -1.111 2.659 -2.122", "O 2.909 -0.959 0.659", "O -2.538 0.348 -1.330", "H 2.011 0.088 1.612", "H 1.026 0.812 -0.680", "H 0.223 -1.176 -1.658", "H -1.709 1.895 -1.974", "H -0.377 2.464 -1.502", "H 3.772 -0.578 0.437", "H 2.380 -0.904 -0.175", "H -1.972 -0.377 -1.664", "H -2.199 0.475 -0.425"], "saddle 1": ["O -2.638 -0.783 -0.721", "As -2.285 0.516 0.456", "O -1.438 -0.387 1.757", "O -0.704 1.084 -0.351", "Si -0.223 1.830 -1.662", "F -1.138 3.139 -1.866", "F 1.235 2.458 -1.569", "F -0.436 1.089 -3.055", "F 0.126 -2.418 0.955", "F -0.461 -2.294 -1.249", "O 2.204 -0.585 1.054", "O 0.721 1.222 2.636", "O 1.453 -0.285 -1.641", "H -1.852 -1.342 -0.948", "H -0.884 -1.148 1.443", "H 1.788 0.122 1.596", "H -0.096 0.731 2.395", "H 1.554 -1.316 1.098", "H -0.153 -2.397 -0.162", "H 0.622 2.083 2.201", "H 1.803 -0.304 -0.721", "H 0.802 -1.014 -1.647"], "intermediate 1": ["O -0.978 2.672 -0.344", "As 0.709 2.518 0.204", "O 0.338 1.735 1.831", "O 0.992 0.933 -0.626", "Si 2.196 -0.166 -0.737", "F 3.434 0.927 -1.007", "F 2.453 -0.879 -2.175", "F 2.945 -0.724 0.598", "F -2.411 0.468 -0.551", "F -2.780 -0.798 1.347", "O -0.102 -0.994 1.895", "O -1.062 -1.242 -2.047", "O 0.956 -1.536 -0.425", "H -1.479 1.810 -0.381", "H 0.946 2.089 2.503", "H -2.630 -0.211 0.486", "H 0.081 -0.025 1.946", "H -1.076 -1.040 1.786", "H -1.622 -2.023 -2.178", "H -1.620 -0.599 -1.536", "H 0.180 -1.505 -1.078", "H 0.530 -1.411 0.491"], "saddle 2": ["O 2.984 1.022 -0.186", "As 1.956 0.083 0.998", "O 0.958 1.468 1.620", "O 0.810 -0.390 -0.293", "Si 0.349 -1.896 -0.856", "F -0.511 -3.313 -0.971", "F 1.532 -2.703 0.002", "F 1.067 -1.946 -2.329", "F -2.090 0.937 -0.569", "F -0.807 -1.974 1.279", "O -1.499 0.227 1.875", "O -0.256 2.853 -0.388", "O -1.174 -1.092 -1.425", "H 3.830 1.244 0.241", "H 0.603 2.027 0.874", "H -0.646 0.717 1.977", "H -1.119 -1.002 1.571", "H -1.847 0.562 1.004", "H -0.951 2.166 -0.544", "H 0.287 2.850 -1.191", "H -1.907 -1.686 -1.650", "H -1.569 -0.155 -1.037"], "intermediate 2": ["O 1.009 -1.811 1.932", "As 1.773 -1.819 0.269", "O 1.008 -3.331 -0.378", "O 0.654 -0.641 -0.524", "Si -1.136 -0.558 -0.705", "F -0.913 0.290 -2.136", "F -2.806 -0.394 -0.859", "F -1.359 -1.305 0.810", "F -1.157 -2.070 -1.485", "F 1.937 1.173 -1.459", "O -1.092 1.066 0.227", "O 0.508 0.957 2.329", "O 0.032 3.094 -1.046", "H 0.035 -1.856 1.819", "H 0.151 -3.113 -0.804", "H 1.380 0.392 -1.073", "H -0.761 1.857 -0.297", "H -0.527 1.037 1.061", "H 0.797 0.017 2.335", "H 0.076 1.097 3.186", "H -0.411 3.360 -1.867", "H 0.803 2.558 -1.332"], "saddle 3": ["O -0.780 -2.463 0.215", "As -1.806 -0.977 0.520", "O -1.601 -0.250 -1.151", "O -0.397 -0.069 1.165", "Si -0.467 1.390 2.041", "F -2.125 1.494 1.729", "F 1.204 1.425 1.997", "F -0.613 0.959 3.610", "F -0.447 3.044 2.116", "F 2.310 1.611 -1.293", "O -0.371 2.238 -0.705", "O 1.964 -0.463 -0.168", "O 1.084 -2.458 -1.777", "H -1.349 -3.250 0.271", "H -2.449 -0.282 -1.625", "H 0.568 2.117 -0.945", "H 0.324 -2.533 -1.151", "H -0.799 1.401 -0.980", "H 1.136 -0.337 0.363", "H 2.177 0.688 -0.810", "H 0.699 -2.114 -2.598", "H 1.736 -1.171 -0.826"], "intermediate 3": ["O 1.468 -0.817 -2.110", "As 2.637 -0.644 -0.757", "O 2.296 -2.151 0.177", "O 1.614 0.395 0.346", "Si 1.224 1.988 0.254", "F 2.099 3.153 0.994", "F 2.100 2.253 -1.169", "F -0.152 2.449 -0.529", "F 0.296 1.849 1.694", "F -0.274 -2.300 1.220", "O -2.319 0.630 -0.541", "O -1.010 -1.690 -1.421", "O -1.339 -0.274 1.821", "H 0.560 -1.121 -1.829", "H 1.377 -2.180 0.529", "H -1.734 1.402 -0.653", "H -0.740 -1.365 1.517", "H -3.218 0.943 -0.724", "H -1.538 -0.890 -1.207", "H -0.818 -2.083 -0.548", "H -0.676 0.449 1.919", "H -1.854 0.002 1.017"], "saddle 4": ["O -0.144 0.120 2.698", "As -1.190 -1.088 1.753", "O -2.391 0.146 1.265", "O -0.288 -1.063 0.200", "Si 0.941 -2.104 -0.302", "F 2.485 -2.514 -0.755", "F 0.718 -1.526 -1.880", "F 0.186 -3.544 -0.530", "F 2.281 0.070 -0.116", "F 1.405 -2.377 1.297", "O -0.951 0.490 -2.674", "O -1.298 2.003 -0.466", "O 1.004 1.797 0.951", "H 0.475 -0.367 3.268", "H -2.012 0.835 0.660", "H 1.728 0.833 0.318", "H -0.365 -0.237 -2.371", "H -0.465 0.920 -3.394", "H -1.189 1.516 -1.326", "H -1.758 2.830 -0.674", "H 0.614 1.265 1.695", "H 0.216 1.995 0.383"], "intermediate 4": ["O -0.322 0.043 2.291", "As -1.482 -1.126 1.385", "O -2.779 0.105 1.093", "O -0.689 -0.937 -0.183", "Si 0.400 -2.135 -0.917", "F 1.502 -3.223 -1.621", "F -0.047 -1.567 -2.451", "F -0.822 -3.319 -0.944", "F 1.691 -0.934 -0.883", "F 0.888 -2.648 0.644", "O 0.842 2.897 -0.129", "O -1.266 1.504 -1.024", "O 1.722 0.781 0.979", "H -0.162 -0.284 3.193", "H -2.488 0.786 0.450", "H 1.432 1.672 0.538", "H 1.407 3.214 -0.851", "H 0.047 2.484 -0.566", "H -0.971 0.564 -0.866", "H -1.582 1.539 -1.939", "H 1.757 0.099 0.234", "H 0.924 0.485 1.566"], "saddle 5": ["O -2.067 1.235 -0.781", "As -0.412 1.461 -1.551", "O -0.792 0.790 -3.201", "O 0.381 0.011 -0.887", "Si -0.014 -1.734 -0.881", "F -0.364 -3.394 -0.859", "F -1.706 -1.399 -0.936", "F 0.002 -1.752 -2.606", "F -0.091 -1.689 0.843", "F 1.645 -2.071 -0.820", "O 0.867 1.808 2.378", "O 2.260 0.792 0.682", "O -1.294 0.529 1.875", "H -2.284 0.279 -0.854", "H -0.602 -0.174 -3.199", "H -1.650 0.930 1.051", "H -0.036 1.330 2.239", "H 1.167 1.602 3.279", "H 1.592 1.312 1.600", "H 1.558 0.422 0.034", "H -0.907 -0.320 1.560", "H 2.748 0.029 1.033"], "intermediate 5": ["O -2.084 1.205 -0.827", "As -0.448 1.579 -1.497", "O -0.637 0.925 -3.160", "O 0.372 0.037 -0.831", "Si -0.007 -1.813 -0.911", "F -0.335 -3.453 -0.978", "F -1.669 -1.427 -0.941", "F 0.010 -1.670 -2.613", "F -0.052 -1.792 0.792", "F 1.654 -2.063 -0.885", "O 0.796 1.934 2.571", "O 2.325 0.796 0.665", "O -1.370 0.409 1.911", "H -2.264 0.244 -0.937", "H -0.506 -0.050 -3.169", "H -1.709 0.826 1.094", "H -0.023 1.398 2.404", "H 1.030 1.764 3.496", "H 1.854 1.210 1.438", "H 1.167 0.290 -0.237", "H -0.933 -0.403 1.583", "H 2.829 0.054 1.032"], "saddle 6": ["O -1.381 1.989 -0.621", "As 0.107 1.770 -1.658", "O -0.557 0.640 -2.897", "O 0.872 0.432 -0.693", "Si -1.137 -1.767 0.278", "F -2.198 -2.894 0.749", "F -2.272 -0.524 0.205", "F -1.090 -1.729 -1.370", "F -0.501 -1.036 1.606", "F 0.184 -2.789 0.249", "O 2.279 -1.783 -1.539", "O 2.043 1.632 1.468", "O -0.625 1.873 2.121", "H -1.818 1.129 -0.442", "H -0.827 -0.208 -2.491", "H -0.893 2.079 1.198", "H 1.826 -0.934 -1.329", "H 1.758 -2.428 -1.033", "H 1.145 1.789 1.851", "H 1.364 0.815 0.081", "H -0.761 0.912 2.177", "H 2.483 1.032 2.090"], "the products' complex": ["O -1.112 0.961 -1.894", "As -2.005 -0.598 -1.777", "O -0.807 -1.522 -0.774", "O -2.994 -0.258 -0.266", "Si 1.861 0.739 0.949", "F 2.399 0.211 2.457", "F 2.434 -0.705 0.236", "F 1.147 2.094 1.654", "F 1.235 1.209 -0.579", "F 3.303 1.539 0.634", "O 0.257 -0.179 1.256", "O -1.954 1.106 1.837", "O 1.547 -1.908 -2.021", "H -0.325 1.015 -1.302", "H -0.012 -1.769 -1.324", "H 1.997 -1.483 -1.258", "H -0.515 0.394 1.559", "H -0.110 -0.709 0.487", "H -1.914 2.053 1.636", "H -2.417 0.695 1.063", "H 1.898 -2.811 -2.052", "H -3.914 -0.073 -0.520"], "saddle 7": ["O 1.362 -1.117 -2.164", "As 2.153 -0.816 -0.595", "O 1.201 -1.854 0.515", "O 1.192 0.734 -0.183", "Si 0.997 2.220 -0.690", "F 0.382 3.224 0.381", "F 2.461 2.861 -0.918", "F 0.351 2.451 -2.127", "F -1.449 1.491 -0.460", "F -1.338 -2.168 0.119", "O 0.553 -0.271 2.740", "O -1.273 -0.686 -2.064", "O -1.700 -0.042 1.332", "H 0.370 -0.948 -2.153", "H 0.228 -1.981 0.284", "H 0.922 -0.886 2.064", "H -0.899 -0.012 1.933", "H 0.434 -0.809 3.537", "H -1.356 0.185 -1.611", "H -1.403 -1.328 -1.322", "H -1.571 0.712 0.522", "H -1.619 -0.958 0.859"], "intermediate 6": ["O -0.047 1.812 -0.667", "As 1.166 1.424 -2.008", "O 2.503 2.482 -1.420", "O 1.821 -0.067 -1.242", "Si 1.190 -1.609 -1.271", "F 0.012 -1.168 -2.450", "F 2.325 -2.114 -0.124", "F 1.816 -2.677 -2.349", "F 0.845 1.270 1.768", "F -2.315 0.977 -0.746", "O -0.285 -0.775 2.112", "O -0.036 -2.094 -0.227", "O -2.850 -0.091 1.736", "H 0.326 1.647 0.242", "H 2.776 2.253 -0.513", "H -2.750 0.338 0.859", "H 0.338 0.317 1.940", "H -0.131 -1.327 1.298", "H -0.923 -1.977 -0.598", "H -1.353 1.313 -0.734", "H -1.255 -0.541 2.066", "H -3.171 0.609 2.326"], "intermediate 7": ["O -0.373 -2.990 -1.398", "As -1.218 -1.878 -0.264", "O -0.318 -2.223 1.256", "O -0.203 -0.381 -0.757", "Si 1.661 -0.014 -0.942", "F 3.301 0.266 -1.152", "F 1.727 -1.394 -1.945", "F 1.935 -1.006 0.412", "F 1.242 0.968 -2.242", "F 0.504 1.210 2.332", "O 1.462 1.344 0.174", "O -2.163 0.996 1.988", "O -1.790 1.663 -0.621", "H 0.495 -2.614 -1.668", "H 0.618 -1.942 1.159", "H 1.228 2.182 -0.251", "H -0.802 0.441 -0.767", "H 0.934 1.262 1.352", "H -1.199 1.026 2.189", "H -2.385 0.052 1.987", "H -2.590 1.542 -1.156", "H -2.067 1.490 0.316"], "intermediate 8": ["O 0.294 -0.922 2.325", "As 1.732 -0.275 1.494", "O 2.170 -1.662 0.452", "O 0.790 0.655 0.109", "Si -0.103 2.236 0.231", "F 1.295 3.130 -0.017", "F -0.397 2.116 -1.417", "F 0.172 2.164 1.894", "F -1.069 3.596 0.393", "F -1.675 -1.220 0.662", "O -0.075 -2.540 -0.879", "O -1.683 1.227 0.490", "O 0.951 -0.443 -2.243", "H -0.468 -1.122 1.706", "H 1.386 -2.080 0.008", "H 0.309 0.010 -2.812", "H -0.356 -3.454 -1.033", "H -0.778 -2.105 -0.320", "H -1.661 0.187 0.543", "H -2.238 1.543 1.219", "H 0.522 -1.293 -1.984", "H 0.883 0.251 -0.821"], "saddle 8": ["O 3.303 0.659 -0.305", "As 1.858 0.527 0.808", "O 1.330 2.284 0.693", "O 0.768 -0.036 -0.475", "Si 0.524 -1.626 -1.030", "F -0.028 -3.195 -1.256", "F 1.680 -2.231 0.037", "F 1.507 -1.603 -2.362", "F -2.125 0.976 -1.470", "F -0.807 -1.880 0.803", "O -1.311 -0.113 2.296", "O -1.441 2.105 0.919", "O -0.941 -1.056 -1.796", "H 4.107 0.782 0.228", "H 1.473 2.630 -0.206", "H -1.405 0.761 1.791", "H -1.033 -1.067 1.465", "H -2.168 -0.281 2.719", "H -1.709 1.767 0.036", "H -0.474 2.275 0.834", "H -1.520 -1.757 -2.129", "H -1.586 0.079 -1.601"], "saddle 9": ["O -0.845 -2.752 0.429", "As -1.774 -1.209 0.572", "O -1.817 -1.124 -1.250", "O -0.312 -0.140 0.831", "Si -0.384 1.461 1.703", "F -1.052 0.699 3.049", "F 1.197 1.206 2.209", "F -0.434 2.965 2.465", "F -1.911 1.724 1.011", "F 2.458 1.662 -0.714", "O 0.333 2.282 0.194", "O 1.712 -0.727 -0.364", "O 0.525 -1.562 -2.610", "H -0.758 -3.158 1.309", "H -2.370 -0.378 -1.537", "H 1.303 2.017 -0.205", "H -0.368 -1.449 -2.203", "H -0.291 2.354 -0.545", "H 0.685 -0.453 0.256", "H 2.119 0.177 -0.563", "H 0.600 -2.509 -2.800", "H 1.384 -1.086 -1.236"], "saddle 10": ["O -1.451 0.423 -2.274", "As -1.650 -1.125 -1.332", "O -0.707 -2.232 -2.404", "O -0.316 -0.837 -0.117", "Si 1.465 -0.434 -0.265", "F 3.094 -0.031 -0.353", "F 1.701 -1.844 -1.190", "F 1.712 -1.238 1.184", "F 1.157 0.457 -1.682", "F 0.382 0.921 3.026", "O 1.123 1.119 0.679", "O -1.199 -0.700 2.131", "O -0.944 2.460 -0.342", "H -0.495 0.568 -2.437", "H 0.245 -2.211 -2.160", "H 0.374 1.662 0.287", "H -0.773 -0.801 1.023", "H 0.893 1.031 1.684", "H -0.555 -0.026 2.611", "H -1.105 -1.557 2.578", "H -1.321 1.813 -0.978", "H -1.628 2.580 0.335"]}, "run_times": ["search by a learned potential (OrbMol-v2) plus a model of solvation, 3 runs (12 to 22 atoms): 138 to 1,024 s each on 16 vCPUs (AMD EPYC, Intel Xeon).", "convergence of saddles, with the descents to their ends, by B3LYP-D4 in C-PCM water, in PySCF, 13 runs (22 atoms): 248 to 850 s each on 8 vCPUs (AMD EPYC, Intel Xeon).", "relaxation of the lowest candidates by B3LYP-D4 in C-PCM water, in PySCF, 12 runs (22 atoms): 43 to 550 s each on 8 vCPUs (AMD EPYC).", "vibrations by B3LYP-D4 in C-PCM water, in PySCF, 20 runs (22 atoms): 496 to 1,055 s each on 16 vCPUs (AMD EPYC, Intel Xeon).", "def2-TZVPD single points in PySCF, in four functionals in SMD water, and in ωB97M-V also in C-PCM and a vacuum, 28 runs (2 to 22 atoms): 11 to 1,623 s each on 4 vCPUs (AMD EPYC, Intel Xeon).", "search by a learned potential (OrbMol-v2) plus a model of solvation, 4 runs (2 to 10 atoms): 11 to 242 s each on 4 vCPUs (AMD EPYC, Intel Xeon).", "relaxation of the lowest candidates by B3LYP-D4 in C-PCM water, in PySCF, 8 runs (2 to 12 atoms): 12 to 187 s each on 4 vCPUs (AMD EPYC, Intel Xeon).", "vibrations by B3LYP-D4 in C-PCM water, in PySCF, 7 runs (2 to 12 atoms): 7 to 276 s each on 4 vCPUs (AMD EPYC, Intel Xeon)."]}